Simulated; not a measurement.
{"step": "Ir(CH3C(O)CHC(CH2)O)(acac)* → Ir(acac)* + CH3C(O)CHC(CH2)O*", "abbreviations": {"acac": "acetylacetonate, C5H7O2"}, "face": "Ir(100)", "about": "Part of a network of reactions for the thermal atomic layer deposition of Ir on itself. The slab was cut from the crystal at rev-vdW-DF2's lattice (a = 3.859 Å), and is 7.7 Å thick, with its lowest 60% of atoms held. In rev-vdW-DF2 its surface energy is 22% above that of the lowest face that was tried, (111). In rev-vdW-DF2's tests of this slab with Cl, CO and an adatom, a finer k-mesh than the energies' moved an energy of adsorption by up to 0.009 eV (0.5%), a wider cell (where the site was the same) by 0.02 eV (0.9%), and more held layers by 0.06 eV (3.3%), where the percentages are of those energies' mean size. This face is as it was cut. A real clean Ir(100) takes on a denser, nearly hexagonal top layer, which many adsorbates undo, and which wasn't calculated.", "method": "Plane-wave PAW DFT in our DFT code. rev-vdW-DF2 made the structures and vibrations, from starts that learned potentials proposed, and r²SCAN+rVV10, optB88-vdW and RPBE are single points on those structures. optB88-vdW is close kin to rev-vdW-DF2, so their agreement shows little, and RPBE has no dispersion, so it binds large fragments too weakly. A star marks what is adsorbed. Each fragment is alone in its cell on a clean face, where a film that grows is crowded and rough. Energies are electronic, with no zero-point energy unless they say so. The slab is Ir125, with its lowest 75 atoms held, in a cell of 1.86 nm² by 25 Å, with a dipole correction. Its k-mesh is 2×2 shifted for structures and 3×3 shifted for energies, which are extrapolated from a Gaussian smearing of 0.2 eV. Each energy had a search for lower electronic states. rev-vdW-DF2's also tested for a magnet, and the other methods have spin only where it found one. Wavenumbers are with the slab held still, so by the reduced mass the stretch of a bond to one of its atoms is too low, by up to about half where that atom is much the lighter. Reactants and products are each at their lowest found, and apart, from runs that aren't among those timed here. Atoms count as bonded within 1.22 times the sum of their covalent radii plus 0.1 Å, and hollows of different stacking aren't told apart.", "search": "The learned potential PET-MAD began 32 scans, and refined the lowest, which it also tried at 24 other places. Another learned potential climbed from 32 copies of the lowest tops. A second search began from a low pose of Ir(CH3C(O)CHC(CH2)O)(acac)* that DFT had relaxed. DFT tried 3 of the lowest paths, and a lower one may exist. Moves between sites and conformers are taken to be faster than the step. One calculator jumped between all these structures, which is the likely cause of any warning on its trajectory's energy.", "known_errors": ["Against 15 barriers of small molecules on Ru, Rh, Ir and NiAl, derived from measurements (three are those of functionals that match molecular beams, one of them RPBE), the mean absolute error was 0.41 eV (46% of the mean size) in rev-vdW-DF2, 0.50 (55%) in r²SCAN+rVV10, 0.35 (39%) in optB88-vdW and 0.16 (18%) in RPBE. On average rev-vdW-DF2 put the 7 from the gas 0.56 eV (77%) too low, the 5 splittings on the surface 0.29 eV (31%) too low and the 3 recombinations 0.28 eV (22%) too high. In rev-vdW-DF2, 29 differences between them of over 0.2 eV (0.87 on average) were 58% off, and 86% had the right sign. So rev-vdW-DF2 missed our pass mark (0.2 eV and 25%, with differences under 50% off and 85% right in sign). RPBE met it. Trends between faces are barely tested. No measured case had a halogen, a precursor or a large ligand, or was on Mo or a silicide.", "In all 26 whole reactions that were checked against tabulated enthalpies (of metal halides, carbonyls and RuO₄), all four methods put the way from the gaseous precursor to the film too far uphill, by a mean 1.6 to 1.9 eV a molecule (47% to 57% of the mean size). Their spread doesn't show this error, and how it's shared among the steps is unknown.", "A random 162 steps were searched again on PET-MAD alone, about three times as hard and from another seed. In rev-vdW-DF2 its top was over 0.1 eV lower (about 14% of a typical barrier) in 24, and that much higher in 11. Only 10 of the lower ones were converged saddles that lead to the products, and those were at most 0.5 eV lower.", "As a test of the program alone, VASP made r²SCAN+rVV10 single points on the same structures for 1099 steps of smaller fragments without spin. Its barriers differed from our DFT code's by a mean 0.004 eV (0.6% of their mean size), and by at most 0.03."], "outcome": "The top is a saddle that was converged on DFT's forces, with a negative curvature along its mode. DFT relaxations from its two sides gave the structures before and after it. Those could stop at 0.05 eV/Å, so either may be a shelf and no true minimum.", "top_above_the_reactants_eV": {"rev-vdW-DF2": 1.19, "r²SCAN+rVV10": 1.34, "optB88-vdW": 1.08, "RPBE": 0.57, "range": "0.77 eV, 74% of their mean size (0.26 eV without RPBE)"}, "reaction_energy_eV": {"rev-vdW-DF2": -0.29, "r²SCAN+rVV10": -0.32, "optB88-vdW": -0.23, "RPBE": -0.1, "range": "0.22 eV, 94% of their mean size (0.09 eV without RPBE)", "signs": "agree"}, "rates": {"about": "By transition-state theory, at kT/h over the highest in free energy of the top and the two sides, with no tunnelling, diffusion or count of equivalent paths. Where two fragments meet, a constant is per site, and is to be multiplied by both coverages. The adsorbate's atoms vibrate harmonically on a rigid slab, with imaginary modes and those under 50 cm⁻¹ raised to that, which understates the entropy of what is loosely bound.", "°C": [200, 300, 400], "forward": {"rev-vdW-DF2_zero_point_change_to_the_top_eV": 0.01, "rev-vdW-DF2_prefactor_over_the_top_at_300_°C_per_s": "2.9e+14", "log10_rate_constant_per_s": {"rev-vdW-DF2": [1.5, 3.9, 5.5], "r²SCAN+rVV10": [0.0, 2.6, 4.4], "optB88-vdW": [2.8, 4.9, 6.3], "RPBE": [8.2, 9.4, 10.2], "range": [8.2, 6.8, 5.8], "range_without_RPBE": [2.8, 2.3, 1.9]}}, "backward": {"rev-vdW-DF2_zero_point_change_to_the_top_eV": 0.01, "rev-vdW-DF2_prefactor_over_the_top_at_300_°C_per_s": "3.7e+15", "log10_rate_constant_per_s": {"rev-vdW-DF2": [-0.4, 2.5, 4.5], "r²SCAN+rVV10": [-2.3, 0.9, 3.2], "optB88-vdW": [1.4, 4.0, 5.8], "RPBE": [8.2, 9.6, 10.6], "range": [10.5, 8.7, 7.4], "range_without_RPBE": [3.7, 3.1, 2.6]}}}, "in_rev-vdW-DF2": {"apart": {"Ir(CH3C(O)CHC(CH2)O)(acac)*": "Ir to 4 Ir; C to 1 Ir (×4); O to 2 Ir; C to 2 Ir; O to 1 Ir", "Ir(acac)*": "Ir to 4 Ir; C to 1 Ir (×3); O to 1 Ir", "CH3C(O)CHC(CH2)O*": "C to 1 Ir (×3); O to 2 Ir (×2)"}, "along_the_path": {"before": {"eV_against_the_top_on_the_structures_mesh": -0.82, "parting_Ir1–O14_Å": 2.16, "bonded": "Ir to 4 Ir; C to 1 Ir (×3); O to 2 Ir"}, "top": {"eV_against_the_top_on_the_structures_mesh": 0.0, "parting_Ir1–O14_Å": 2.97, "bonded": "Ir to 4 Ir; C to 1 Ir (×4); O to 2 Ir"}, "after": {"eV_against_the_top_on_the_structures_mesh": -0.48, "parting_Ir1–O14_Å": 3.8, "bonded": "Ir to 4 Ir; C to 1 Ir (×3); O to 2 Ir; O to 1 Ir"}}, "at_the_top": {"bonds_to_the_slab_Å": {"Ir1–Ir(s)": [2.52, 2.57, 2.59, 2.62], "C2–Ir(s)": [2.13], "C5–Ir(s)": [2.43], "O6–Ir(s)": [2.2, 2.27], "C7–Ir(s)": [2.11], "C21–Ir(s)": [2.22]}, "own_bonds_Å": {"C2–C5": 1.44, "C5–O6": 1.35, "C5–C7": 1.48, "C7–C9": 1.52, "C9–C10": 1.51, "C9–O14": 1.22, "C15–C19": 1.49, "Ir1–O20": 2.12, "C19–O20": 1.26, "C19–C21": 1.48, "C21–C23": 1.48, "C23–C24": 1.49, "Ir1–O28": 2.13, "C23–O28": 1.26}, "bader_charge_e": -0.39, "bader_charges_e": {"Ir1": 0.44, "C2": -0.1, "C5": 0.52, "O6": -1.01, "C7": -0.13, "C9": 0.99, "C10": -0.01, "O14": -1.1, "C15": 0.01, "C19": 0.81, "O20": -1.04, "C21": -0.12, "C23": 0.82, "C24": 0.01, "O28": -1.05}, "work_function_eV": {"clean": 5.81, "with_it": 4.46}, "d_band_centre_of_the_bonded_atoms_when_clean_eV": -2.03, "largest_move_of_a_slab_atom_Å": 0.29, "wavenumbers_cm-1": "87i 38 53 64 77 84 88 93 112 114 114 134 145 167 171 177 198 237 244 246 259 283 299 372 378 431 448 490 494 509 542 552 587 610 653 660 752 785 862 867 872 917 935 954 966 969 981 992 1000 1002 1022 1125 1153 1189 1213 1216 1295 1309 1325 1334 1338 1391 1392 1407 1408 1409 1411 1419 1491 1521 1673 2921 2924 2943 2956 2975 2977 3000 3004 3015 3052 3052 3059 3091", "structure_Å": "Ir1 0.00 0.00 1.76; C2 4.23 -3.76 2.18; H3 4.25 -4.71 2.73; H4 5.03 -3.06 2.44; C5 2.94 -3.18 1.94; O6 2.85 -1.85 1.71; C7 1.69 -3.96 2.13; H8 1.95 -4.96 2.49; C9 0.71 -3.35 3.13; C10 1.10 -3.58 4.57; H11 0.42 -3.04 5.23; H12 1.06 -4.66 4.80; H13 2.14 -3.26 4.75; O14 -0.31 -2.75 2.84; C15 -3.82 0.78 3.54; H16 -3.81 1.31 4.50; H17 -4.12 -0.26 3.70; H18 -4.55 1.28 2.88; C19 -2.46 0.84 2.93; O20 -1.70 -0.17 3.02; C21 -1.97 2.09 2.33; H22 -2.72 2.89 2.35; C23 -0.69 2.50 2.96; C24 -0.55 3.85 3.57; H25 -0.97 4.61 2.89; H26 -1.14 3.89 4.51; H27 0.50 4.07 3.78; O28 0.27 1.68 3.05; Ir(s) 1.41 1.40 0.05; Ir(s) 1.33 -1.34 0.10; Ir(s) -1.43 1.50 0.25; Ir(s) -1.36 -1.36 0.03; Ir(s) 4.19 -4.10 0.08; Ir(s) 4.18 -1.30 0.05; Ir(s) 1.34 -4.10 0.06"}}, "notes": ["Whatever has over nine atoms other than H is in a wider cell than the rest. Each energy is taken against its own cell's clean slab."], "run_times": ["a search for a fragment's poses with the learned potential PET-MAD (153 atoms): 1,653 s on 16 vCPUs (AMD EPYC).", "a search for a step's saddles with the learned potential PET-MAD, 2 runs (153 atoms): 3,755 to 4,177 s each on 16 vCPUs (AMD EPYC, Intel Xeon).", "rev-vdW-DF2 search for a saddle and its ends in our DFT code, with the learned potential PET-MAD choosing the steps, 3 runs (153 atoms): 1,692 to 4,529 s each on 16 vCPUs (AMD EPYC, Intel Xeon).", "rev-vdW-DF2 relaxation of a slab in our DFT code (125 atoms): 186 s on 16 vCPUs (Intel Xeon).", "a run of our DFT code that needed more memory, 2 runs (125 to 153 atoms): 450 to 788 s each on 16 vCPUs (Intel Xeon).", "rev-vdW-DF2 single point on a slab in our DFT code, with a search for lower electronic states, 2 runs (125 to 153 atoms): 465 to 863 s each on 32 vCPUs (AMD EPYC, Intel Xeon).", "r²SCAN+rVV10 single point on a slab in our DFT code, with a search for lower electronic states, 2 runs (125 to 153 atoms): 405 to 690 s each on 16 vCPUs (AMD EPYC).", "optB88-vdW single point on a slab in our DFT code, with a search for lower electronic states, 2 runs (125 to 153 atoms): 155 to 418 s each on 16 vCPUs (AMD EPYC, Intel Xeon).", "RPBE single point on a slab in our DFT code, with a search for lower electronic states, 2 runs (125 to 153 atoms): 231 to 373 s each on 16 vCPUs (Intel Xeon).", "rev-vdW-DF2 single point on a slab in our DFT code, with a search for lower electronic states (125 atoms): 291 s on 16 vCPUs (Intel Xeon).", "searches for saddles and their ends with a learned potential, and not DFT (153 atoms): 37 s on one shared H100.", "rev-vdW-DF2 force constants of an adsorbate by finite differences in our DFT code, 5 runs (153 atoms): 1,683 to 4,406 s each on 16 vCPUs (AMD EPYC, Intel Xeon)."]}